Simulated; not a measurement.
{"formula": "La2MoTe3O12", "space_group": "Pnma", "property": "electric field gradients and quadrupole couplings", "method": {"name": "r²SCAN", "program": "dft", "known_error": "In our tests on 74 crystals, 83 quadrupole couplings of various elements lay typically 10% from the measured ones, and within 25% four times in five, though small ones can be far off."}, "notes": ["The gradients are for atoms at rest. Vzz is the tensor's principal value of largest size. A coupling is the size of eQVzz/h, for the isotope's tabulated quadrupole moment Q (Stone, IAEA, INDC(NDS)-0833, 2021). A site's number counts its element's sites in the structure's order.", "Spin–orbit coupling is left out, which can move the gradients at and beside Te. In our tests it moved some heavy elements' by next to nothing, and Bi's in Bi₂Se₃ by over half.", "The remaining notes are on the crystal's structure and ground state.", "In a wide-gap oxide of Ti, V, Nb, Ta, Mo or W, the gap in r²SCAN is typically 0 to 15% below the measured edge of absorption, by our tests."], "caution": "Some of these results are doubtful; see the notes after them.", "values": {"sites": {"La": {"Vzz_1e21_V_per_m2": -9.07, "asymmetry": 0.95, "Vzz_axis": "at 44° to its shortest bond (to O)", "isotope": "139La", "quadrupole_coupling_size_MHz": 45.2, "highest_NQR_line_MHz": 8.74}, "Mo": {"Vzz_1e21_V_per_m2": -2.44, "asymmetry": 0.05, "isotope": "95Mo", "quadrupole_coupling_size_MHz": 1.3, "highest_NQR_line_MHz": 0.389}, "Te1": {"Vzz_1e21_V_per_m2": -53.0, "asymmetry": 0.67}, "Te2": {"Vzz_1e21_V_per_m2": -48.9, "asymmetry": 0.18}, "O1": {"Vzz_1e21_V_per_m2": 10.7, "asymmetry": 0.26, "isotope": "17O", "quadrupole_coupling_size_MHz": 6.62, "highest_NQR_line_MHz": 1.96}, "O2": {"Vzz_1e21_V_per_m2": 1.51, "asymmetry": 0.45, "isotope": "17O", "quadrupole_coupling_size_MHz": 0.933, "highest_NQR_line_MHz": 0.27}, "O3": {"Vzz_1e21_V_per_m2": 11.2, "asymmetry": 0.13, "isotope": "17O", "quadrupole_coupling_size_MHz": 6.94, "highest_NQR_line_MHz": 2.07}, "O4": {"Vzz_1e21_V_per_m2": 2.48, "asymmetry": 0.22, "isotope": "17O", "quadrupole_coupling_size_MHz": 1.53, "highest_NQR_line_MHz": 0.456}, "O5": {"Vzz_1e21_V_per_m2": 10.6, "asymmetry": 0.48, "isotope": "17O", "quadrupole_coupling_size_MHz": 6.56, "highest_NQR_line_MHz": 1.89}, "O6": {"Vzz_1e21_V_per_m2": 2.13, "asymmetry": 0.44, "isotope": "17O", "quadrupole_coupling_size_MHz": 1.32, "highest_NQR_line_MHz": 0.382}, "O7": {"Vzz_1e21_V_per_m2": 10.3, "asymmetry": 0.06, "isotope": "17O", "quadrupole_coupling_size_MHz": 6.38, "highest_NQR_line_MHz": 1.91}, "O8": {"Vzz_1e21_V_per_m2": 10.4, "asymmetry": 0.3, "isotope": "17O", "quadrupole_coupling_size_MHz": 6.45, "highest_NQR_line_MHz": 1.9}}}, "structure": {"cell": {"a": 7.378, "b": 11.71, "c": 13.64}, "sites": [["La", "8d", 0.0944, 0.084, 0.1303], ["Mo", "4c", 0.3566, 0.25, 0.5952], ["Te", "4c", 0.0345, 0.25, 0.3801], ["Te", "8d", 0.1563, 0.5446, 0.3785], ["O", "4c", 0.0126, 0.25, 0.2433], ["O", "4c", 0.1215, 0.25, 0.5834], ["O", "4c", 0.2886, 0.25, 0.0873], ["O", "4c", 0.4503, 0.25, 0.4737], ["O", "8d", 0.0246, 0.5684, 0.6003], ["O", "8d", 0.0719, 0.6274, 0.1609], ["O", "8d", 0.1764, -0.0024, 0.9725], ["O", "8d", 0.2271, 0.5406, 0.7813]], "relaxed_in": "r²SCAN", "starting_structure": "a measured one from the Crystallography Open Database"}, "ground_state": {"method": "r²SCAN", "program": "dft", "energy_above_hull_meV_per_atom": 0, "magnetic_order": "none"}, "notes_on_the_results": {"notes": ["Where the asymmetry is near 1, Vzz's sign and axis say little."]}, "run_times": {"this_property": ["r²SCAN single point with electric field gradients (72 atoms, 54 k-points): 75 s on 16 vCPUs (AMD EPYC)."]}}